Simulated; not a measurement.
{"formula": "Fe3(SO4)2(OH)5·2H2O", "space_group": "P1", "property": "dielectric response", "method": {"name": "r²SCAN+U+rVV10 (U = 2.5 eV on Fe) finite displacements for the vibrations and the Born charges, by forces and Berry phases, and HSE06 perturbation theory for the electronic permittivity, at 0 K, in its magnetic order", "program": "dft", "known_error": "In our tests of this method on magnetic insulators in which HSE06 gave a value, most of them with a U, the electronic permittivity was typically 5% from the measured one (12 crystals, whose mean errors reached 10%), and the static one typically 7% (15, many measured at room temperature, whose mean errors reached 21%), but no tested crystal was molecular or hydrogen-bonded or was made of layers or chains."}, "notes": ["Perturbation theory here doesn't take r²SCAN with spin, so the electronic permittivity is HSE06's, on the same structure.", "Any group that turns in the real crystal, and would add to the static permittivity, is held here in one orientation.", "The indices and the reflectance, at normal incidence, hold well below the gap and above the vibrations, and the polarisability is by Clausius and Mossotti's relation. A single permittivity is a mean over directions, and the single index and the reflectance follow from the mean electronic permittivity. The principal indices are listed lowest first, and the birefringence is their spread.", "Tensors have x along a and y in the plane of a and b, and a Born tensor is that of the atom at its site's listed position, with a row for each direction of the field. An element's sites are numbered in the structure's order.", "The listed frequencies are harmonic, at Γ and transverse, with each degenerate set given once. Stability away from Γ wasn't calculated.", "The static permittivity is for a cell that keeps its shape, so it leaves out any part from a piezoelectric strain.", "The remaining notes are on the crystal's structure and ground state.", "In our tests on oxides, the gap in r²SCAN with a U missed measured ones by 0.5 eV on average, and was about as often too wide as too narrow.", "r²SCAN+U+rVV10 can choose the wrong magnetic order, or give one to a crystal that really has none."], "caution": "Some of these results are doubtful; see the notes after them.", "structure": {"cell": {"a": 6.964, "b": 7.007, "c": 7.072, "alpha": 64.18, "beta": 63.08, "gamma": 62.95}, "sites": [["Fe", "1a", 0, 0, 0], ["Fe", "1a", 0.0041, 0.5253, 0.4784], ["Fe", "1a", 0.4943, 0.0137, 0.4959], ["H", "1a", 0.1299, 0.9594, 0.4499], ["H", "1a", 0.2932, 0.6988, 0.1731], ["H", "1a", 0.3017, 0.3109, 0.216], ["H", "1a", 0.3089, 0.7356, 0.7949], ["H", "1a", 0.6833, 0.2991, 0.1835], ["H", "1a", 0.7037, 0.3233, 0.7927], ["H", "1a", 0.7687, 0.7843, 0.7002], ["H", "1a", 0.901, 0.0921, 0.3944], ["H", "1a", 0.9079, 0.1582, 0.6356], ["S", "1a", 0.2985, 0.3269, 0.8059], ["S", "1a", 0.6772, 0.7002, 0.191], ["O", "1a", 0.1264, 0.7466, 0.2198], ["O", "1a", 0.1565, 0.1916, 0.9928], ["O", "1a", 0.157, 0.5156, 0.6701], ["O", "1a", 0.2564, 0.8988, 0.7557], ["O", "1a", 0.2647, 0.2807, 0.3747], ["O", "1a", 0.3867, 0.415, 0.8931], ["O", "1a", 0.4826, 0.8435, 0.3303], ["O", "1a", 0.4935, 0.1856, 0.6672], ["O", "1a", 0.5901, 0.6075, 0.1092], ["O", "1a", 0.7313, 0.7463, 0.607], ["O", "1a", 0.7369, 0.1354, 0.2299], ["O", "1a", 0.8152, 0.8388, 0.002], ["O", "1a", 0.821, 0.5154, 0.3263], ["O", "1a", 0.8702, 0.2592, 0.7382], ["O", "1a", 0.9675, 0.0236, 0.514]], "relaxed_in": "r²SCAN+U+rVV10 (U = 2.5 eV on Fe)", "starting_structure": "a calculated one from the Materials Cloud three-dimensional crystals database, as copied in the data set Massive Atomic Diversity"}, "values": {"static_permittivity": 8.39, "electronic_permittivity": 3.13, "ionic_permittivity": 5.27, "refractive_index": 1.77, "principal_refractive_indices": [1.716, 1.769, 1.819], "birefringence": 0.103, "reflectance_below_the_gap": 0.077, "electronic_polarisability_Å3_per_formula_unit": 26.0, "static_permittivity_tensor": [[8.38, 0.24, -0.6], [0.24, 8.58, -0.24], [-0.6, -0.24, 8.22]], "electronic_permittivity_tensor": [[3.07, -0.15, -0.08], [-0.15, 3.19, 0.01], [-0.08, 0.01, 3.13]], "born_charges_e": [{"site": "Fe1", "mean": 3.63, "tensor": [[3.43, -0.09, -0.31], [-0.01, 3.36, 0.04], [-0.75, -0.19, 4.1]]}, {"site": "Fe2", "mean": 3.63, "tensor": [[3.53, -0.41, -0.02], [-0.83, 3.9, -0.33], [0.2, -0.17, 3.47]]}, {"site": "Fe3", "mean": 3.73, "tensor": [[3.4, -0.65, -0.46], [-0.38, 4.02, 0.16], [-0.3, 0.19, 3.77]]}, {"site": "H1", "mean": 0.54, "tensor": [[0.67, -0.12, -0.07], [-0.1, 0.54, 0.02], [-0.05, 0.03, 0.41]]}, {"site": "H2", "mean": 0.68, "tensor": [[1.33, -0.36, -0.21], [-0.11, 0.39, 0.06], [0, 0.04, 0.33]]}, {"site": "H3", "mean": 0.57, "tensor": [[0.41, 0.03, 0.24], [0.05, 0.34, 0.16], [0.08, 0.03, 0.95]]}, {"site": "H4", "mean": 0.57, "tensor": [[0.4, 0.26, -0.05], [0.08, 0.98, -0.16], [0.02, 0, 0.34]]}, {"site": "H5", "mean": 0.6, "tensor": [[0.38, 0.26, -0.02], [0.07, 1.12, -0.18], [0.04, -0.04, 0.3]]}, {"site": "H6", "mean": 0.62, "tensor": [[1.02, -0.36, -0.27], [-0.13, 0.45, 0.05], [-0.1, 0.04, 0.41]]}, {"site": "H7", "mean": 0.5, "tensor": [[0.48, 0.07, 0.06], [0.07, 0.42, 0.02], [0.07, 0.03, 0.59]]}, {"site": "H8", "mean": 0.61, "tensor": [[0.86, 0, 0.32], [0.11, 0.39, 0.03], [0.3, -0.06, 0.58]]}, {"site": "H9", "mean": 0.92, "tensor": [[0.52, 0.49, 0.36], [0.37, 1.3, 0.71], [0.29, 0.77, 0.95]]}, {"site": "S1", "mean": 4.05, "tensor": [[4.01, 0.05, 0.09], [0.08, 4.02, -0.17], [0.09, -0.17, 4.12]]}, {"site": "S2", "mean": 3.97, "tensor": [[4.11, 0.02, -0.05], [-0.02, 3.95, 0.18], [-0.2, 0.08, 3.86]]}, {"site": "O1", "mean": -1.67, "tensor": [[-1.57, 0.23, 0.19], [0.14, -1.46, 0.71], [0.01, 0.78, -1.99]]}, {"site": "O2", "mean": -1.68, "tensor": [[-1.86, -0.62, 0.61], [-0.74, -1.37, 0.46], [0.88, 0.56, -1.81]]}, {"site": "O3", "mean": -1.69, "tensor": [[-1.89, 0.42, -0.82], [0.65, -1.45, 0.61], [-0.99, 0.5, -1.72]]}, {"site": "O4", "mean": -1.68, "tensor": [[-1.36, 0.06, 0.78], [0.14, -1.45, -0.22], [0.8, -0.34, -2.22]]}, {"site": "O5", "mean": -1.74, "tensor": [[-1.44, 0.83, -0.12], [0.85, -2.41, -0.05], [-0.14, 0.1, -1.38]]}, {"site": "O6", "mean": -1.72, "tensor": [[-2.16, -0.53, -0.39], [-0.54, -1.57, -0.23], [-0.4, -0.22, -1.43]]}, {"site": "O7", "mean": -1.71, "tensor": [[-1.28, 0.27, 0.23], [0.05, -2.24, -1.02], [0.07, -0.99, -1.6]]}, {"site": "O8", "mean": -1.64, "tensor": [[-1.17, 0.14, 0.1], [0.01, -2.16, -0.9], [0.02, -0.89, -1.6]]}, {"site": "O9", "mean": -1.66, "tensor": [[-2.29, -0.53, -0.27], [-0.52, -1.63, -0.2], [-0.26, -0.19, -1.07]]}, {"site": "O10", "mean": -1.65, "tensor": [[-1.5, 0.86, -0.05], [0.84, -2.29, -0.1], [0.07, -0.23, -1.17]]}, {"site": "O11", "mean": -1.81, "tensor": [[-1.61, 0.1, 0.67], [0.21, -1.68, -0.39], [0.57, -0.37, -2.15]]}, {"site": "O12", "mean": -1.66, "tensor": [[-1.99, -0.64, 0.63], [-0.55, -1.23, 0.32], [0.78, 0.47, -1.75]]}, {"site": "O13", "mean": -1.62, "tensor": [[-2.01, 0.4, -0.77], [0.54, -1.4, 0.51], [-0.7, 0.39, -1.44]]}, {"site": "O14", "mean": -1.61, "tensor": [[-1.28, 0.01, -0.07], [-0.13, -1.69, 0.22], [-0.11, 0.18, -1.85]]}, {"site": "O15", "mean": -1.08, "tensor": [[-1.12, -0.19, -0.31], [-0.22, -1.15, -0.3], [-0.28, -0.31, -0.97]]}], "infrared_active_frequencies_cm-1": [101, 103, 114, 122, 130, 137, 150, 162, 166, 168, 178, 189, 201, 203, 207, 214, 220, 228, 233, 237, 245, 251, 263, 274, 287, 303, 331, 337, 349, 375, 401, 413, 433, 438, 446, 450, 454, 458, 469, 479, 503, 508, 537, 543, 554, 586, 590, 603, 608, 612, 616, 617, 635, 643, 651, 724, 808, 894, 940, 997, 1002, 1004, 1009, 1023, 1030, 1062, 1077, 1087, 1107, 1114, 1142, 1174, 1309, 1537, 1656, 1753, 3379, 3418, 3456, 3509, 3538, 3574, 3668, 3713], "permittivity_that_each_adds": [0.03, 0.02, 0.07, 0.04, 0.14, 0.02, 0.18, 0.17, 0.08, 0.12, 0.06, 0.17, 0.16, 0.06, 0.2, 0.16, 0.11, 0.06, 0.11, 0.25, 0.13, 0.34, 0.16, 0.09, 0.07, 0.07, 0.11, 0.08, 0.04, 0.09, 0.01, 0.08, 0.01, 0.02, 0.03, 0.01, 0.07, 0.01, 0.01, 0.27, 0.05, 0.32, 0.09, 0.03, 0.09, 0.02, 0.03, 0.01, 0.01, 0.01, 0.01, 0.0, 0.02, 0.0, 0.01, 0.01, 0.03, 0.01, 0.02, 0.03, 0.04, 0.05, 0.01, 0.02, 0.09, 0.02, 0.04, 0.03, 0.01, 0.0, 0.04, 0.06, 0.01, 0.05, 0.01, 0.05, 0.01, 0.01, 0.0, 0.01, 0.0, 0.01, 0.0, 0.0], "other_optical_frequencies_cm-1": [], "highest_polar_longitudinal_frequency_cm-1": 3718}, "measured": ["Measured on Fe6S4O21(H2O)9 (borgstroemite, R-3m): refractive index 1.816 (at 589 nm, single tabulated value)."], "ground_state": {"method": "r²SCAN+U+rVV10", "program": "dft", "energy_above_hull_meV_per_atom": 0, "magnetic_order": "antiferromagnetic"}, "notes_on_the_results": {"notes": ["Light that passes straight through the layers has indices of 1.769 and 1.819, which differ by 0.050.", "For a field straight across the layers the static permittivity is 8.18. Of the 5.27 that the ions add to the mean permittivity, 0.34 comes from the vibration at 251 cm⁻¹ (kinetic energy 63% O and 25% Fe). The lowest vibration that adds 0.1 or more is at 130 cm⁻¹ (74% O and 15% S), and adds 0.14. The polar vibrations' mean frequency, weighted by what each adds and taken over inverse squares, is 241 cm⁻¹. That leaves out those under 114 cm⁻¹, which together add only 0.05.", "The lowest optical vibration's kinetic energy is 52% O and 42% Fe, and the highest one's 94% H.", "A proton lies in a short hydrogen bond, which harmonic vibrations describe poorly.", "For comparison, the crystal was relaxed again and calculated wholly in PBEsol, with a U of 3.5 eV on Fe, without dispersion forces. Its volume there is 2.0% larger. Its gap on the k-mesh is then 2.01 eV. That gives a mean electronic permittivity of 3.75 and a static one of 9.52, with the lowest vibration at 93 cm⁻¹. That relaxation, and any run in PBEsol with phonons or Berry phases, count in this record's times, but not in its values.", "The remaining notes are on the crystal's structure and ground state.", "The crystal's relaxation began in space group R3m with 29 atoms in the primitive cell, and didn't keep that symmetry.", "In rougher runs, whose k-points may differ, another magnetic order lies only 0.4 meV per Fe above the one that is given, and has a gap in r²SCAN+U+rVV10 that is about 0.3 eV narrower."]}, "run_times": {"this_property": ["r²SCAN+U+rVV10 finite-difference Γ-point phonons with their ground state (58 atoms, 32 k-points, spin-polarised): 2.6 h on 16 vCPUs (AMD EPYC).", "r²SCAN+U+rVV10 single point with Berry-phase polarisation, 175 runs (58 atoms, 60 k-points, spin-polarised): 57 to 93 s each on 16 vCPUs (AMD EPYC), summing to 3.6 h.", "HSE06 single point (58 atoms, 12 k-points, spin-polarised): 1.9 min on 16 vCPUs (AMD EPYC).", "HSE06 DFPT permittivity and Born charges with their ground state (58 atoms, 12 k-points, further k-points of its own for the field's response, spin-polarised): 9.9 min on 32 vCPUs (AMD EPYC).", "PBEsol+U single point (58 atoms, 24 k-points, spin-polarised): 24 s on 16 vCPUs (AMD EPYC).", "PBEsol+U relaxation, 2 runs (58 atoms, spin-polarised): 90 s (24 k-points, 11 steps) and 1.8 min (90 k-points, 2 steps) on 16 vCPUs (AMD EPYC).", "PBEsol+U single point with band energies, 2 runs (58 atoms, 90 k-points, spin-polarised): 1.8 min (bands at 15 k-points) and 3.0 min (bands at 89 k-points) on 16 vCPUs (AMD EPYC).", "PBEsol+U DFPT Γ-point phonons, permittivity and Born charges with their ground state (58 atoms, 32 k-points, further k-points of its own for the field's response, spin-polarised): 38 min on 16 vCPUs (AMD EPYC).", "Together these used 118 vCPU-hours."]}}